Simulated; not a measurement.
{"molecule": "WF5(OEt)", "what": "How ethoxopentafluorotungsten ionises, takes up an electron and breaks into ions, in the gas", "formula": "C2H5F5OW", "ligands": {"OEt": "ethoxo"}, "about": "Each species is calculated as one molecule in vacuum, in its lowest form found. Molecules are chosen to fill series, and some have never been made.", "series": ["The ions of WF5X, in the gas", "Ions by the loss of F from WF5X, in the gas", "Ions by the loss of X from WF5X, in the gas"], "method": {"program": "PySCF 2.15.1, with density fitting. Our own code converges most of its orbitals, by direct minimisation, moves the atoms, and does some of its sums in a faster order.", "structures": "Relaxed in ωB97X-D3(BJ) and def2-TZVP (def2-SVP on C and H past 12 atoms), with core potentials beyond Kr, and with diffuse s and p functions for an anion. Differences of its forces gave the harmonic vibrations. Hirshfeld's charges and spins rest on spherical, spin-restricted Hartree–Fock atoms in their ground configurations, with fractional fillings.", "search": "A neutral's shapes, conformers and spins were searched with the learned potential OrbMol-v2, and then with DFT. Each ion was relaxed in its likely spins, first in def2-SVP, from the neutral's structure, from forms that the potential proposed and, with up to 8 atoms, from stretched and bent ones. It's the lowest form that any start reached, even if its bonds changed. Other isomers weren't searched for, and may lie lower.", "energies": "Differences of single points on those structures, with all electrons and scalar relativity (X2C), in x2c-TZVPPall with diffuse s, p and d functions (on H, x2c-TZVPall with a diffuse s). Each electronic state is the lowest found in ωB97X-D3(BJ), and the other methods start from it. Open shells are unrestricted, and so is a singlet where that was found to lower it. The main method is ωB97M-V, whose VV10 term is added after convergence, and B2GP-PLYP is a double hybrid. Each species has the spin that is lowest in ωB97M-V, unless all three other functionals put another lower. PBE0, and r²SCAN more so, tend to spread a hole or an extra electron too widely, which makes such ions too stable. An anion counts only if it holds its electron, in ωB97M-V and at its own structure, since the energy of one that doesn't depends on the basis.", "shared_terms": "Every method's value includes the same spin–orbit shift, from two-component X2C with Boettger's screening, in a split-valence basis, with 30% exact and 70% non-collinear Slater exchange, whose spin part is scaled where a transition metal's spin would otherwise change. In tests that scaling itself lowered a state by up to 0.14 eV (2% of an ionisation energy), and which states had it isn't recorded. The shift can also miss much of a degenerate level's lowering, which matters most in small radicals of heavy metals. Adiabatic values and thresholds are for 0 K, with the same unscaled zero-point energies. Vertical ones have none. An affinity is positive where the anion lies below the neutral.", "neutrals_whose_search_was_refined_in_PBE0-D3(BJ)_in_dft": ["WF5(OEt)", "WF5", "OEt"]}, "checks_against_measurements": ["On 24 measured vertical ionisation energies of transition metals' compounds (d⁰ and d¹⁰ halides and oxides, metallocenes and two carbonyls), ωB97M-V is off by a mean of 0.22 eV (2.3%), which passes the limit of 5% that was set beforehand, as do its trends. It had no case like this one, so this counts as unchecked.", "On 23 measured adiabatic ionisation energies of transition metals' compounds (small oxides, carbonyls, Cp compounds and three monofluorides), ωB97M-V is off by a mean of 0.22 eV (2.9%), which passes the limit of 5% that was set beforehand, as do its trends. It had no case like this one, so this counts as unchecked.", "On 36 measured adiabatic electron affinities of transition metals' compounds (mostly oxides and carbonyls, with only two halides), ωB97M-V is off by a mean of 0.20 eV (9.8%), which passes the limit of 12% that was set beforehand, as do its trends. It had no case like this one, so this counts as unchecked.", "On 14 measured vertical detachment energies (two thirds of them of metal halides' closed-shell anions), ωB97M-V is off by a mean of 0.13 eV (2.7%), but that is too few to judge. It gave no value for 1 more. Its mean signed error is -2.0%, and its largest is 0.22 eV. Its differences between related molecules are 17% off, and 5 of the 5 that are clearly not zero have the right sign. The other methods' mean errors are PBE0-D3(BJ) 11.1% on 14, r²SCAN-D4 15.0% on 14, B2GP-PLYP-D3(BJ) 5.4% on 14, CCSD(T) 1.2% on 14.", "On 16 measured thresholds of dissociative ionisation (of halomethanes, three hydrides and three carbonyls), ωB97M-V is off by a mean of 0.25 eV (2.1%), which passes the limit of 3% that was set beforehand, as do its trends. It had no case like this one, so this counts as unchecked.", "Vertical affinities and the other thresholds have no check of their own."], "check_of_the_search": "120 of these molecules, of up to 25 atoms, were drawn at random and calculated again from other starts, with twice the search. Of 63 main-group ones, 59 kept their ionisation energies and adiabatic affinity within 0.05 eV (about 0.5% of an ionisation energy), and in 1 a value changed by over 0.2 eV or only one search found the ion. Of 57 with a transition metal, 54 kept their ionisation energies and adiabatic affinity within 0.05 eV (about 0.5% of an ionisation energy), and in none a value changed by over 0.2 eV or only one search found the ion.", "check_in_a_second_code": "Psi4 1.11 repeated ωB97M-V's single points for 56 small molecules drawn at random, from its own first guess and with no search for the electronic state. Of 99 adiabatic ionisation energies and affinities, 88 agree within 0.02 eV (about 0.2% of an ionisation energy, or 1% of an affinity), and 9 differ by over 0.1 eV. In 8 of those Psi4's total energies are the higher, as they would be if it stopped in a higher state. The median difference is 0.3 meV. ", "doubts": ["Some of these results are doubtful; see the notes after them."], "ionisation": {"vertical_ionisation_energy": {"eV": {"ωB97M-V": 12.24, "PBE0-D3(BJ)": 12.02, "r²SCAN-D4": 11.67, "B2GP-PLYP-D3(BJ)": 12.37}, "agreement": "They agree on its sign, and span 0.70 eV (6% of ωB97M-V's).", "of_which_eV": {"spin–orbit": 0.0}}, "adiabatic_ionisation_energy": {"eV": {"ωB97M-V": 10.79, "PBE0-D3(BJ)": 10.7, "r²SCAN-D4": 10.56, "B2GP-PLYP-D3(BJ)": 10.95}, "agreement": "They agree on its sign, and span 0.39 eV (4% of ωB97M-V's).", "of_which_eV": {"zero-point": -0.06, "spin–orbit": 0.0}}, "the_ion's_relaxation_from_the_neutral's_structure_in_ωB97M-V_eV": -1.39, "the_orbital_that_is_emptied_in_ωB97M-V": {"percent_on": {"O 2p": 50, "C 2p": 24, "F 2p": 12, "H 1s": 8, "W 5d": 4}, "rms_radius_Å": 1.7, "without_that_electron_it_is_a": "doublet"}}, "attachment": {"vertical_electron_affinity": {"eV": {"ωB97M-V": 2.0, "PBE0-D3(BJ)": 1.79, "r²SCAN-D4": 1.42, "B2GP-PLYP-D3(BJ)": 1.74}, "agreement": "They agree on its sign, and span 0.58 eV (29% of ωB97M-V's).", "of_which_eV": {"spin–orbit": 0.13}}, "adiabatic_electron_affinity": {"eV": {"ωB97M-V": 2.55, "PBE0-D3(BJ)": 2.28, "r²SCAN-D4": 2.0, "B2GP-PLYP-D3(BJ)": 2.3}, "agreement": "They agree on its sign, and span 0.55 eV (22% of ωB97M-V's).", "of_which_eV": {"zero-point": 0.06, "spin–orbit": 0.09}}, "anion's_vertical_detachment_energy": {"eV": {"ωB97M-V": 3.18, "PBE0-D3(BJ)": 2.92, "r²SCAN-D4": 2.51, "B2GP-PLYP-D3(BJ)": 2.82}, "agreement": "They agree on its sign, and span 0.67 eV (21% of ωB97M-V's).", "of_which_eV": {"spin–orbit": 0.12}}, "the_ion's_relaxation_from_the_neutral's_structure_in_ωB97M-V_eV": -0.52, "the_extra_electron's_orbital_in_the_relaxed_anion_in_ωB97M-V": {"percent_on": {"W 5d": 66, "F 2p": 26, "beyond the free atoms' filled and partly filled shells": 7}, "rms_radius_Å": 1.3, "without_that_electron_it_is_a": "singlet"}}, "breaking": {"a_threshold_is": "The least energy that an electron has to bring, for two parts at rest in their lowest forms. An ion can appear later than that, since no barrier or rate of breaking is calculated, and attachment happens only at the molecule's resonances, which aren't calculated either. A negative threshold means that the step gives out energy. To break a bond into neutrals or an ion pair, an electron usually has to excite the molecule first, which can take several eV more than the energy given. Only the breaks that are listed were calculated, and another, such as one within a ligand or the loss of H2 or HX, may need less.", "breaks": [{"parts": [{"species": "WF4(OEt)", "name": "ethoxotetrafluorotungsten", "spins": {"WF4(OEt)": "doublet", "WF4(OEt)⁺": "singlet", "WF4(OEt)⁻": "triplet"}, "in_ωB97M-V_eV": {"adiabatic ionisation energy": 7.86, "adiabatic electron affinity": 1.78}}, {"species": "F", "name": "fluorine atom", "spins": {"F": "doublet", "F⁺": "triplet", "F⁻": "singlet"}, "in_ωB97M-V_eV": {"adiabatic ionisation energy": 17.43, "adiabatic electron affinity": 3.34}}], "thresholds": [{"bond dissociation energy at 0 K": "WF5(OEt) → WF4(OEt) + F", "eV": {"ωB97M-V": 4.86, "PBE0-D3(BJ)": 4.92, "r²SCAN-D4": 5.33, "B2GP-PLYP-D3(BJ)": 5.03}, "agreement": "They agree on its sign, and span 0.47 eV (10% of ωB97M-V's).", "of_which_eV": {"zero-point": -0.09, "spin–orbit": -0.09}}, {"dissociative ionisation": "e⁻ + WF5(OEt) → WF4(OEt)⁺ + F + 2 e⁻", "eV": {"ωB97M-V": 12.72, "PBE0-D3(BJ)": 12.59, "r²SCAN-D4": 12.77, "B2GP-PLYP-D3(BJ)": 12.65}, "agreement": "They agree on its sign, and span 0.18 eV (1% of ωB97M-V's).", "of_which_eV": {"zero-point": -0.08, "spin–orbit": -0.04}, "dissociation_energy_of_WF5(OEt)⁺_into_these_in_ωB97M-V_eV": 1.92}, {"dissociative ionisation": "e⁻ + WF5(OEt) → WF4(OEt) + F⁺ + 2 e⁻", "eV": {"ωB97M-V": 22.29, "PBE0-D3(BJ)": 22.35, "r²SCAN-D4": 22.85, "B2GP-PLYP-D3(BJ)": 22.4}, "agreement": "They agree on its sign, and span 0.56 eV (3% of ωB97M-V's).", "of_which_eV": {"zero-point": -0.09, "spin–orbit": -0.08}, "dissociation_energy_of_WF5(OEt)⁺_into_these_in_ωB97M-V_eV": 11.49}, {"dissociative attachment": "e⁻ + WF5(OEt) → WF4(OEt)⁻ + F", "eV": {"ωB97M-V": 3.08, "PBE0-D3(BJ)": 3.33}, "of_which_eV": {"zero-point": -0.14, "spin–orbit": -0.05}, "dissociation_energy_of_WF5(OEt)⁻_into_these_in_ωB97M-V_eV": 5.63}, {"dissociative attachment": "e⁻ + WF5(OEt) → WF4(OEt) + F⁻", "eV": {"ωB97M-V": 1.52, "PBE0-D3(BJ)": 1.7, "r²SCAN-D4": 2.04, "B2GP-PLYP-D3(BJ)": 1.68}, "agreement": "They agree on its sign, and span 0.52 eV (34% of ωB97M-V's).", "of_which_eV": {"zero-point": -0.09, "spin–orbit": -0.08}, "dissociation_energy_of_WF5(OEt)⁻_into_these_in_ωB97M-V_eV": 4.07}, {"ion pair": "e⁻ + WF5(OEt) → WF4(OEt)⁺ + F⁻ + e⁻", "eV": {"ωB97M-V": 9.38, "PBE0-D3(BJ)": 9.37, "r²SCAN-D4": 9.48, "B2GP-PLYP-D3(BJ)": 9.29}, "agreement": "They agree on its sign, and span 0.19 eV (2% of ωB97M-V's).", "of_which_eV": {"zero-point": -0.08, "spin–orbit": -0.03}}]}, {"parts": [{"species": "WF5", "name": "tungsten pentafluoride", "spins": {"WF5": "doublet", "WF5⁺": "singlet", "WF5⁻": "triplet"}, "in_ωB97M-V_eV": {"adiabatic ionisation energy": 9.18, "adiabatic electron affinity": 2.35}}, {"species": "OEt", "name": "ethoxyl radical", "spins": {"OEt": "doublet", "OEt⁺": "singlet", "OEt⁻": "singlet"}, "in_ωB97M-V_eV": {"adiabatic ionisation energy, to OEt⁺ (rearranged)": 6.28, "adiabatic electron affinity": 1.55}, "notes": ["OEt⁺ has 1 stretched or broken C–H bond (1.89 Å) and 1 new O–H contact at a bonding distance (0.98 Å).", "In the search's def2-SVP, the lowest form with the neutral's bonds is a triplet 3.9 eV higher, which may not be a minimum."]}], "thresholds": [{"bond dissociation energy at 0 K": "WF5(OEt) → WF5 + OEt", "eV": {"ωB97M-V": 3.72, "PBE0-D3(BJ)": 3.79, "r²SCAN-D4": 4.08, "B2GP-PLYP-D3(BJ)": 4.11}, "agreement": "They agree on its sign, and span 0.39 eV (10% of ωB97M-V's).", "of_which_eV": {"zero-point": -0.22, "spin–orbit": -0.11}}, {"dissociative ionisation": "e⁻ + WF5(OEt) → WF5⁺ + OEt + 2 e⁻", "eV": {"ωB97M-V": 12.91, "PBE0-D3(BJ)": 12.79, "r²SCAN-D4": 12.78, "B2GP-PLYP-D3(BJ)": 13.1}, "agreement": "They agree on its sign, and span 0.32 eV (2% of ωB97M-V's).", "of_which_eV": {"zero-point": -0.16, "spin–orbit": -0.04}, "dissociation_energy_of_WF5(OEt)⁺_into_these_in_ωB97M-V_eV": 2.11}, {"dissociative ionisation": "e⁻ + WF5(OEt) → WF5 + OEt⁺ (rearranged) + 2 e⁻", "eV": {"ωB97M-V": 10.0, "PBE0-D3(BJ)": 10.19, "r²SCAN-D4": 10.52, "B2GP-PLYP-D3(BJ)": 10.39}, "agreement": "They agree on its sign, and span 0.52 eV (5% of ωB97M-V's).", "of_which_eV": {"zero-point": -0.1, "spin–orbit": -0.11}, "dissociation_energy_of_WF5(OEt)⁺_into_these_in_ωB97M-V_eV": -0.79}, {"dissociative attachment": "e⁻ + WF5(OEt) → WF5⁻ + OEt", "eV": {"ωB97M-V": 1.38, "PBE0-D3(BJ)": 1.55, "r²SCAN-D4": 1.96, "B2GP-PLYP-D3(BJ)": 1.83}, "agreement": "They agree on its sign, and span 0.58 eV (42% of ωB97M-V's).", "of_which_eV": {"zero-point": -0.25, "spin–orbit": -0.05}, "dissociation_energy_of_WF5(OEt)⁻_into_these_in_ωB97M-V_eV": 3.93}, {"dissociative attachment": "e⁻ + WF5(OEt) → WF5 + OEt⁻", "eV": {"ωB97M-V": 2.18, "PBE0-D3(BJ)": 2.33, "r²SCAN-D4": 2.59, "B2GP-PLYP-D3(BJ)": 2.5}, "agreement": "They agree on its sign, and span 0.41 eV (19% of ωB97M-V's).", "of_which_eV": {"zero-point": -0.21, "spin–orbit": -0.11}, "dissociation_energy_of_WF5(OEt)⁻_into_these_in_ωB97M-V_eV": 4.73}, {"ion pair": "e⁻ + WF5(OEt) → WF5⁻ + OEt⁺ (rearranged) + e⁻", "eV": {"ωB97M-V": 7.66, "PBE0-D3(BJ)": 7.95, "r²SCAN-D4": 8.4, "B2GP-PLYP-D3(BJ)": 8.12}, "agreement": "They agree on its sign, and span 0.74 eV (10% of ωB97M-V's).", "of_which_eV": {"zero-point": -0.13, "spin–orbit": -0.05}}]}], "notes": ["In ωB97M-V the lowest dissociative ionisation here is e⁻ + WF5(OEt) → WF5 + OEt⁺ (rearranged) + 2 e⁻, at 10.00 eV. It's the lowest in the other methods too.", "Of the thresholds given, the lowest whose ion keeps its own bonds is e⁻ + WF5(OEt) → WF4(OEt)⁺ + F + 2 e⁻, at 12.72 eV.", "In ωB97M-V the form found of WF5(OEt)⁺ lies 0.79 eV above WF5 and OEt⁺ (rearranged), so it's at best metastable, and a loose complex of those would be lower.", "In ωB97M-V the lowest dissociative attachment here is e⁻ + WF5(OEt) → WF5⁻ + OEt, at 1.38 eV. Another is lower in B2GP-PLYP-D3(BJ)."]}, "structures": [{"species": "WF5(OEt)", "spin": "singlet", "in_ωB97X-D3(BJ)": {"parts": [{"part": "W", "count": 1, "Hirshfeld_charge_e": 0.93}, {"part": "F", "count": 3, "distances_Å": {"W–F": 1.862}, "Hirshfeld_charge_e": -0.2}, {"part": "F", "count": 2, "distances_Å": {"W–F": 1.847}, "Hirshfeld_charge_e": -0.19}, {"part": "OEt", "count": 1, "distances_Å": {"W–O": 1.807}, "Hirshfeld_charge_e": 0.04}], "angles_degrees": {"F–W–F": [86, 87, 88, 89, 91, 92, 174, 178], "F–W–O": [87, 91, 94, 95, 173]}, "zero_point_energy_eV": 2.27, "atoms_Å": "W 0.000 0.000 0.000; F -0.016 0.772 1.694; F 0.007 -0.702 -1.708; F -1.849 0.025 -0.063; F 1.853 0.102 -0.062; F -0.006 1.739 -0.644; C 1.843 -2.734 2.015; C 0.373 -2.364 1.997; O 0.070 -1.606 0.827; H 2.474 -1.833 2.023; H 2.105 -3.342 1.137; H 2.059 -3.319 2.922; H -0.279 -3.250 1.978; H 0.095 -1.735 2.858"}}, {"species": "WF5(OEt)⁺", "spin": "doublet", "⟨S²⟩_in_ωB97M-V": 0.76, "starts_relaxed": {"by the learned potential": 24, "by DFT": 3}, "in_ωB97X-D3(BJ)": {"parts": [{"part": "W", "count": 1, "Hirshfeld_charge_e": 1.08, "Hirshfeld_spin": 0.01}, {"part": "F", "count": 2, "distances_Å": {"W–F": 1.808}, "Hirshfeld_charge_e": -0.1, "Hirshfeld_spin": 0.0}, {"part": "F", "count": 1, "distances_Å": {"W–F": 1.828}, "Hirshfeld_charge_e": -0.13, "Hirshfeld_spin": 0.0}, {"part": "F", "count": 1, "distances_Å": {"W–F": 1.818}, "Hirshfeld_charge_e": -0.12, "Hirshfeld_spin": 0.02}, {"part": "F", "count": 1, "distances_Å": {"W–F": 1.79}, "Hirshfeld_charge_e": -0.07, "Hirshfeld_spin": 0.0}, {"part": "OEt", "count": 1, "distances_Å": {"W–O": 2.094}, "Hirshfeld_charge_e": 0.45, "Hirshfeld_spin": 0.96}], "angles_degrees": {"F–W–F": [89, 90, 93, 97, 98, 163, 170], "F–W–O": [81, 82, 84, 86, 178]}, "zero_point_energy_eV": 2.208, "atoms_Å": "W 0.000 0.000 0.000; F -0.728 -0.672 -1.512; F 0.690 0.379 1.650; F 1.612 -0.675 -0.487; F -1.668 0.186 0.699; F 0.223 1.672 -0.597; C -1.186 -2.345 2.896; C 0.127 -2.477 1.955; O -0.229 -1.931 0.776; H -2.032 -2.843 2.408; H -1.383 -1.282 3.080; H -0.885 -2.866 3.817; H 0.948 -1.941 2.458; H 0.273 -3.565 1.834"}}, {"species": "WF5(OEt)⁻", "spin": "doublet", "⟨S²⟩_in_ωB97M-V": 0.75, "starts_relaxed": {"by the learned potential": 24, "by DFT": 3}, "in_ωB97X-D3(BJ)": {"parts": [{"part": "W", "count": 1, "Hirshfeld_charge_e": 0.68, "Hirshfeld_spin": 0.79}, {"part": "F", "count": 2, "distances_Å": {"W–F": 1.943}, "Hirshfeld_charge_e": -0.3, "Hirshfeld_spin": 0.05}, {"part": "F", "count": 2, "distances_Å": {"W–F": 1.923}, "Hirshfeld_charge_e": -0.3, "Hirshfeld_spin": 0.05}, {"part": "F", "count": 1, "distances_Å": {"W–F": 1.888}, "Hirshfeld_charge_e": -0.26, "Hirshfeld_spin": 0.0}, {"part": "OEt", "count": 1, "distances_Å": {"W–O": 1.87}, "Hirshfeld_charge_e": -0.21, "Hirshfeld_spin": 0.0}], "angles_degrees": {"F–W–F": [88, 89, 90, 91, 176, 179], "F–W–O": [86, 90, 94, 95, 174]}, "zero_point_energy_eV": 2.206, "atoms_Å": "W 0.000 0.000 0.000; F -0.178 0.644 1.825; F 0.187 -0.616 -1.812; F -1.911 0.056 -0.247; F 1.933 0.076 0.174; F 0.049 1.798 -0.573; C 1.865 -2.715 1.912; C 0.407 -2.278 1.963; O 0.007 -1.718 0.738; H 2.506 -1.853 1.677; H 2.014 -3.478 1.130; H 2.171 -3.142 2.883; H -0.251 -3.141 2.178; H 0.256 -1.526 2.758"}}], "notes_on_the_results": {"doubts": ["OEt keeps 1 imaginary mode, of up to 64i cm⁻¹, which pushing the atoms that way didn't remove."]}, "run_times": ["ωB97X-D3(BJ) relaxations of a neutral species, with its vibrations, and its single points in four functionals and with spin–orbit coupling, and its ions at that structure, its Hartree–Fock orbitals and its dipole in small fields, in PySCF, 3 runs (6 to 14 atoms): 899 to 1,969 s each on 8 vCPUs (AMD EPYC, Intel Xeon).", "search over the ions' shapes, conformers and spins, with the learned potential OrbMol-v2, 4 runs (6 to 14 atoms): 31 to 95 s each on 4 vCPUs (AMD EPYC, Intel Xeon).", "ωB97X-D3(BJ) relaxations of a cation, with its vibrations, and its single points in four functionals and with spin–orbit coupling, in PySCF, 3 runs (6 to 14 atoms): 441 to 1,850 s each on 8 vCPUs (AMD EPYC).", "ωB97X-D3(BJ) relaxations of an anion, with its vibrations, and its single points in four functionals and with spin–orbit coupling, in PySCF, 3 runs (6 to 14 atoms): 1,505 to 2,299 s each on 8 vCPUs (AMD EPYC).", "search over shapes, conformers and spins, with the learned potential OrbMol-v2 (13 atoms): 50 s on 4 vCPUs (AMD EPYC).", "ωB97X-D3(BJ) relaxations of a neutral species, with its vibrations, and its single points in four functionals and with spin–orbit coupling, and its ions at that structure, its Hartree–Fock orbitals and its dipole in small fields, in PySCF, 2 runs (1 to 8 atoms): 14 to 363 s each on 4 vCPUs (AMD EPYC).", "ωB97X-D3(BJ) relaxations of a cation, with its vibrations, and its single points in four functionals and with spin–orbit coupling, in PySCF, 2 runs (1 to 8 atoms): 10 to 271 s each on 4 vCPUs (AMD EPYC).", "ωB97X-D3(BJ) relaxations of an anion, with its vibrations, and its single points in four functionals and with spin–orbit coupling, in PySCF, 2 runs (1 to 8 atoms): 13 to 289 s each on 4 vCPUs (AMD EPYC)."]}